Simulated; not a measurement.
{"formula": "V2Pd8Ag", "space_group": "C2/m", "property": "relaxed structure and formation energy", "method": {"name": "r²SCAN", "program": "dft", "known_error": "On magnetic metals in our tests, it missed measured formation enthalpies by 0.08 eV per atom and volumes by 2% on average. Its competing phases and elements may have used any of our builds. Put on one zero, their energies agreed within 0.13 meV per atom in nine of ten, but about one magnetic run in fifty ended in another state."}, "notes": ["A learned potential took the relaxation's first steps, and DFT finished it. No distortion of lower symmetry was looked for, except any that an order of spins or orbitals brings, so the crystal may be unstable against one.", "The hull is built from a list of measured and predicted phases of these elements, in the same method. Most of those were relaxed by a learned potential and then loosely by DFT, which in a few left the potential's cell as it was.", "In our tests the cohesive energies of 22 transition metals missed by 0.4 eV per atom on average, and a compound carries its elements' errors in proportion.", "The states at the Fermi level are averaged over about 0.1 eV.", "A label such as Pd1 counts that element's sites, in the structure's order.", "The formation energy is relative to bcc V, fcc Pd (ferromagnetic in r²SCAN, unlike the real metal; the moments lower that metal by about 10 meV per Pd atom) and fcc Ag.", "Our list of phases has no other structure of this formula, so none was compared.", "r²SCAN can give a metal moments that are too large, or that the real one lacks, and can choose the wrong order."], "caution": "Some of these results are doubtful; see the notes after them.", "structure": {"cell": {"a": 13.966, "b": 3.933, "c": 6.213, "beta": 106.11}, "sites": [["V", "4i", 0.2747, 0, 0.3524], ["Pd", "4i", 0.0999, 0, 0.464], ["Pd", "4i", 0.183, 0, 0.9155], ["Pd", "4i", 0.3547, 0, 0.7969], ["Pd", "4i", 0.4523, 0, 0.2769], ["Ag", "2a", 0, 0, 0]], "relaxed_in": "r²SCAN", "before_relaxation": {"source": "a calculated one from the Alexandria database", "space_group": "C2/m", "cell": {"a": 14.077, "b": 3.942, "c": 6.287, "beta": 106.27}, "sites": [["V", "4i", 0.2755, 0, 0.3481], ["Pd", "4i", 0.1016, 0, 0.4646], ["Pd", "4i", 0.1832, 0, 0.9148], ["Pd", "4i", 0.3531, 0, 0.7936], ["Pd", "4i", 0.4522, 0, 0.2772], ["Ag", "2a", 0, 0, 0]]}}, "values": {"formation_energy_eV_per_atom": -0.201, "energy_above_hull_meV_per_atom": 28, "cohesive_energy_eV_per_atom": 4.29, "band_gap_eV": 0.0, "states_at_fermi_level_per_eV_per_atom": 0.76, "unenhanced_sommerfeld_coefficient_mJ_per_K2_per_mol_of_atoms": 1.79, "density_g_per_cm3": 10.75, "volume_Å3_per_atom": 14.9, "magnetic_order": "ferromagnetic", "kind_of_order_is_decided_in_this_method": false, "net_moment_μB_per_formula_unit": 3.64, "dimensions_of_bonding": 3, "is_polar": false, "nearest_neighbours_Å": {"V–Pd": 2.65, "Pd–Ag": 2.75}, "neighbours": {"V": "10 Pd at 2.65 to 2.74 Å and 2 V at 2.90 Å [cuboctahedron]", "Pd1": "3 V (2 at 2.67 and 1 at 2.72 Å), 8 Pd at 2.72 to 2.95 Å and 1 Ag at 2.83 Å [cuboctahedron]", "Pd2": "3 V (1 at 2.66 and 2 at 2.74 Å), 8 Pd at 2.70 to 2.80 Å and 1 Ag at 2.75 Å [cuboctahedron]", "Pd3": "3 V (2 at 2.66 and 1 at 2.68 Å), 7 Pd at 2.70 to 2.91 Å and 2 Ag at 2.86 Å [cuboctahedron]", "Pd4": "1 V at 2.65 Å, 9 Pd at 2.72 to 2.91 Å and 2 Ag at 2.81 Å [cuboctahedron]", "Ag": "12 Pd at 2.75 to 2.86 Å [cuboctahedron]"}, "shortest_distances_of_other_pairs_Å": {"V–Ag": 3.85, "Ag–Ag": 3.93}, "lowest_mixture_of_other_formulas": [{"formula": "VPd5", "space_group": "Cmmm", "share_of_atoms": 0.455, "formation_energy_eV_per_atom": -0.224, "structure_is_from": "Alexandria"}, {"formula": "VPd3", "space_group": "I4/mmm", "share_of_atoms": 0.424, "formation_energy_eV_per_atom": -0.278, "structure_is_from": "the Materials Project"}, {"formula": "PdAg3", "space_group": "P4/mmm", "share_of_atoms": 0.121, "formation_energy_eV_per_atom": -0.075, "structure_is_by_analogy": true}], "energy_above_that_mixture_meV_per_atom": 28}, "notes_on_the_results": {"notes": ["The magnetic order is undecided, since the lowest states are too close to rank with confidence."]}, "run_times": {"relaxation_and_ground_state": ["The learned potential PET-OMat, first guess at the structure, which DFT may not use (11 atoms): 18 s on 4 vCPUs (AMD EPYC).", "r²SCAN single point (11 atoms, 72 k-points, spin-polarised): 19 s on 4 vCPUs (Intel Xeon).", "r²SCAN single point, 22 runs: from 6 s (11 atoms, 336 k-points, light settings) to 2.9 min (44 atoms, 160 k-points, spin-polarised) on 16 vCPUs, summing to 15 min.", "r²SCAN relaxation, 3 runs (spin-polarised): from 19 s (11 atoms, 240 k-points, 5 steps) to 2.7 min (44 atoms, 72 k-points, 4 steps) on 16 vCPUs (AMD EPYC), summing to 4.4 min.", "r²SCAN single point with band energies (11 atoms, 640 k-points, bands at 404 k-points, spin-polarised): 51 s on 16 vCPUs (AMD EPYC).", "Together these used 5.4 vCPU-hours."]}}